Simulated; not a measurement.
{"formula": "La2ZnSnS5", "space_group": "Cmc2_1", "property": "spin–orbit splittings at the band edges", "method": {"name": "r²SCAN with spin–orbit coupling", "program": "dft", "known_error": "In our tests on 11 semiconductors with no atom heavier than tellurium, r²SCAN's split-off energies were typically 5% under the measured ones (in Carrier and Wei, arXiv:cond-mat/0403409), while its gaps are usually too narrow, and its spin splittings have had only one test against measurement (Sakano et al., arXiv:1205.3005)."}, "notes": ["The bands, and so the gap, were made self-consistent with spin–orbit coupling, with no atom moved.", "Coordinates of k are in the reciprocal axes of the conventional cell."], "structure": {"cell": {"a": 4.027, "b": 17.58, "c": 11.782}, "sites": [["La", "4a", 0, 0.1093, 0], ["La", "4a", 0, 0.1255, 0.38], ["Zn", "4a", 0, 0.4478, 0.2332], ["Sn", "4a", 0, 0.2056, 0.6729], ["S", "4a", 0, 0.0409, 0.6325], ["S", "4a", 0, 0.2869, 0.004], ["S", "4a", 0, 0.3255, 0.3396], ["S", "4a", 0, 0.3623, 0.6848], ["S", "4a", 0, 0.4937, 0.9102]], "relaxed_in": "r²SCAN", "starting_structure": "a calculated one from the Alexandria database"}, "values": {"r²SCAN_gap_without_the_coupling_eV": 0.8, "r²SCAN_gap_with_the_coupling_eV": 0.79, "valence_top_at": "near k = (0.28, 0.97, 0)", "conduction_bottom_at": "zone-boundary point k = (0, 1, 0)", "valence_spin_splitting_meV": 5, "conduction_spin_splitting_meV": 0, "conduction_spin_splitting_coefficient_α_eV_Å": "under 0.05"}, "ground_state": {"method": "r²SCAN", "program": "dft", "energy_above_hull_meV_per_atom": 83, "magnetic_order": "none"}, "notes_on_the_results": {"notes": ["Without the coupling, neither edge is a threefold level that lies clear of the other bands, so no split-off energy is given.", "Spins at the valence edge: the band's two branches lie 5.3 meV apart. The edge is a valley away from the k-points at which time reversal makes them meet, so it has no linear coefficient. Of such points the band comes nearest to the edge at the zone-boundary point k = (0.5, 0.5, 0), 217 meV lower, near which its branches part by 2αk, with α of 0.07 eV Å roughly along [1 0 0] and under 0.05 across it.", "Spins at the conduction edge: the band's two branches lie within 1 meV of each other. Near the zone-boundary point k = (0, 1, 0) they have no splitting that is linear in k, or one with a coefficient under 0.05 eV Å. The fit gives about 0.029, which is too small to be resolved here.", "The remaining notes are on the crystal's structure and ground state.", "At its size, the gap in r²SCAN is typically 20 to 40% too narrow, by our tests, and can be under half the real one."]}, "run_times": {"this_property": ["r²SCAN+SOC single point with band energies (18 atoms, 40 k-points, with a search for the band edges over many further k-points): 1.9 min on 16 vCPUs (AMD EPYC)."]}}